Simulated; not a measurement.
{"formula": "CaGe(BO3)2", "space_group": "R-3", "property": "elastic stiffness", "method": {"name": "r²SCAN, from the stresses under strains of about 1% with the atoms relaxed, at 0 K", "program": "dft", "known_error": "In our tests of r²SCAN on semiconductors and insulators without moments, the bulk modulus was typically 6% from the measured one (167 crystals), and the shear modulus 4%, mostly too high (57)."}, "notes": ["The constants are the independent ones, in Voigt's notation, with x along a and y in the plane of a and b.", "The first three moduli are a polycrystal's, as Hill's means of Reuss's and Voigt's bounds, and they give the sound speeds and the Debye temperature. The hydrostatic bulk modulus is a single crystal's, in the limit of zero pressure. The minimum conductivity is Cahill's estimate of what vibrations alone would carry in the same solid fully disordered, at high temperature, and isn't the crystal's.", "An elastically stable crystal can still have unstable vibrations.", "The remaining notes are on the crystal's structure and ground state.", "The gap in r²SCAN is typically 20 to 30% too narrow, by our tests."], "values": {"bulk_modulus_GPa": 143, "shear_modulus_GPa": 75.2, "young_modulus_GPa": 192, "poisson_ratio": 0.28, "elastically_stable": true, "elastic_constants_GPa": {"C11": 342, "C12": 97.9, "C13": 81.6, "C33": 165, "C44": 53.7, "C14": 18.1, "C15": -22.2}, "density_g_per_cm3": 3.82, "hydrostatic_bulk_modulus_GPa": 134, "bulk_modulus_bounds_GPa": [134, 153], "shear_modulus_bounds_GPa": [65.3, 85.2], "universal_anisotropy_index": 1.7, "bulk_over_shear_modulus": 1.9, "young_moduli_along_x_y_z_GPa": [268, 268, 135], "linear_compressibilities_along_x_y_z_per_TPa": [1.41, 1.41, 4.66], "longitudinal_sound_speed_km_per_s": 7.98, "transverse_sound_speed_km_per_s": 4.44, "mean_sound_speed_km_per_s": 4.94, "debye_temperature_K": 683, "minimum_lattice_thermal_conductivity_W_per_m_K": 2.0}, "structure": {"cell": {"a": 4.708, "c": 15.637}, "sites": [["Ca", "3a", 0, 0, 0], ["Ge", "3b", 0, 0, 0.5], ["B", "6c", 0, 0, 0.2335], ["O", "18f", 0.0207, 0.4013, 0.9042]], "relaxed_in": "r²SCAN", "starting_structure": "a calculated one, made by putting other elements into a structure from the Materials Project or the Crystallography Open Database and relaxing it with the learned potential PET-OMat"}, "ground_state": {"method": "r²SCAN", "program": "dft", "energy_above_hull_meV_per_atom": 6, "magnetic_order": "none"}, "run_times": {"this_property": ["r²SCAN relaxation in a fixed cell for the elastic constants, 5 runs (10 atoms, 196 k-points): from 7 s (2 steps) to 28 s (5 steps) on 4 vCPUs (Intel Xeon), summing to 1.8 min."]}}